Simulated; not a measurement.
{"formula": "Hf2ZrAu6", "space_group": "C2/m", "property": "Mössbauer parameters", "of": {"nucleus": "197Au"}, "method": {"name": "r²SCAN", "program": "dft", "known_error": "Those of linear gold(I) were 11 to 38% too small, and those of square-planar gold(III) up to 1.9 mm/s off, most of all where the measured one is near zero."}, "notes": ["Spin–orbit coupling is left out, which can move the gradients at and beside Hf and Au. In our tests it moved some heavy elements' by next to nothing, and Bi's in Bi₂Se₃ by over half.", "Where the asymmetry is near 1, the signs and Vzz's axis say little.", "The line was fitted to shifts from −1.47 to +2.45 mm/s, so one outside that range may be further off."], "values": {"sites": {"Au1": {"isomer_shift_mm_per_s": null, "quadrupole_splitting_mm_per_s": 1.06, "Vzz_1e21_V_per_m2": 8.74, "asymmetry": 0.97, "Vzz_axis": "along b"}, "Au2": {"isomer_shift_mm_per_s": null, "quadrupole_splitting_mm_per_s": -1.82, "Vzz_1e21_V_per_m2": -16.5, "asymmetry": 0.51, "Vzz_axis": "at 38° to its shortest bond (to Au)"}}}, "structure": {"cell": {"a": 4.982, "b": 15.663, "c": 4.982, "beta": 119.81}, "sites": [["Hf", "4g", 0, 0.166, 0], ["Zr", "2c", 0, 0, 0.5], ["Au", "4i", 0.3323, 0, 0.1668], ["Au", "8j", 0.168, 0.3338, 0.3341]], "relaxed_in": "r²SCAN", "starting_structure": "a calculated one from the Alexandria database"}, "ground_state": {"method": "r²SCAN", "program": "dft", "energy_above_hull_meV_per_atom": 54, "magnetic_order": "none"}, "notes_on_the_results": {"notes": ["The parameters are for atoms at rest. Velocities are for the γ ray of 77.3 keV. The splitting has the sign of eQVzz, for the ground level's tabulated quadrupole moment Q of +547 mb (Stone, IAEA, INDC(NDS)-0833, 2021). A site's number counts its element's sites in the structure's order.", "At Au1 the isomer shift comes out as +4.70 mm/s.", "At Au2 the isomer shift comes out as +4.27 mm/s.", "By Löwdin's projections in the DFT code, Au1's d orbitals hold 9.56 electrons, and dxy + dx²−y² − (dxz + dyz)/2 − dz² is −0.03, with z along the axis of Vzz; Au2's d orbitals hold 9.56 electrons, and dxy + dx²−y² − (dxz + dyz)/2 − dz² is +0.04, with z along the axis of Vzz. These counts move charge from anions to cations, so they compare only between sites with like neighbours, and to about 0.03 electron. A positive imbalance makes Vzz more positive, but uneven p orbitals, which aren't counted, often outweigh it.", "The isomer shift is against a source in Pt, from the density at the nucleus by a straight line that is fitted to the measured shifts of 12 sites. It misses those by nearly a fifth of their range, so the shift isn't given as a value."]}, "run_times": {"this_property": ["r²SCAN single point with electric field gradients (9 atoms, 2,720 k-points): 1.9 min on 16 vCPUs (Intel Xeon).", "r²SCAN single point with electric field gradients on a coarser k-mesh as a check (9 atoms, 1,232 k-points): 99 s on 16 vCPUs (Intel Xeon).", "r²SCAN single point (9 atoms, 600 k-points): 26 s on 16 vCPUs (Intel Xeon).", "Together these used 63 vCPU-minutes."]}}